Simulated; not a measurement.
{"subject": "A step of wet etching: the Si–N bond of Si(OPO(OH)₂)(OH)₂–NHSiH₃, attacked in water by H₃PO₄ with H₃O⁺, with 3 further water molecules", "context": "The cluster is a free molecule that stands for one site of nitride in phosphoric acid, with no lattice to hold it. The etchant is met in hot phosphoric acid. Clusters and etchants are crossed systematically, so this needn't be a workable etch, and one step's rate isn't a film's etch rate.", "cluster_smiles": "O=P(O)(O)O[Si:1](O)(O)[NH:2][SiH3]", "etchant_smiles": "[OH:3]P(O)(O)=O.[OH3+]", "numbered_atoms": "1 is the centre, 2 leaves it, and 3 or an atom like it attacks. Protons on N, O, S and halogens are free to move, so the names are of the starting forms.", "total_charge": 1, "method": {"search": "A learned potential (OrbMol-v2), with a correction for the solvent that we fitted to DFT, searched at random for the complexes, intermediates and saddles, with protons passing directly or by way of the other molecules. It kept only paths on which the named etchant breaks the named bond, though a water may bind the centre too, and which leave the cluster's other bonds whole. So an attack by another of the molecules, on another bond or on a capping group may be faster. Most of that search ran on a quicker network that we taught to copy the potential, which then refined the lowest. All structures are closed shells, so no path by way of radicals, or of the solid's own electrons and holes, was searched.", "structures_and_vibrations": "B3LYP-D4 in PySCF, in a C-PCM continuum of water with SMD's radii (but at least 2 Å for metals), then converged the lowest candidates, followed each saddle downhill to both its ends by relaxations in short steps, and gave the vibrations, by differences of its forces. Its basis is def2-SVP on H to F, and def2-TZVP on heavier atoms without the main groups' f functions, with diffuse functions on N, chalcogens and halogens. Every structure, vibration and energy here is from DFT or beyond. ", "energies": "Final energies are single points by PySCF, in the def2-TZVPD basis with density fitting, in SMD's continuum of water at 25 °C, with SMD18's radii for Br and I and at least 2 Å for each metal. Elements past Kr have def2's scalar-relativistic core potentials, and there is no other relativity, no spin–orbit coupling and no counterpoise correction. The second continuum is C-PCM, with 1.2 times the van der Waals radii (1.32 Å for H, and at least 2.4 Å for metals) and no surface tensions. The values in a vacuum are on the same structures. There most ions with two or more negative charges don't bind their last electrons, which only the basis holds in. CCSD(T) is a composite estimate of its basis limit in a vacuum, with ωB97M-V's solvation energy added: Hartree–Fock in quadruple zeta, MP2's correlation extrapolated from triple and quadruple zeta (both by PySCF), and Psi4's DLPNO-CCSD(T) less its local MP2 in triple zeta, with its normal cut-offs, but for a tight one on pairs and looser ones on triples. The bases are jun-cc-pV(n+d)Z for H, B to F and Al to Cl, cc-pwCVnZ for the d block, and aug-cc-pwCVnZ less its highest diffuse shell for the heavier p block, with core potentials from Cu on. The d block's outer cores and the heavier p block's d shells are correlated, and other cores are frozen. On 14 small reactions of ours, the local approximation was 0.014 eV (0.6% of their mean size) from canonical CCSD(T) on average, and at most 0.04 eV (3%), and bound every complex a little too weakly.", "charges_and_bond_orders": "Charges, Wiberg's bond orders (both in intrinsic atomic orbitals) and frontier levels are ωB97M-V's in SMD. Atoms are numbered by their lines in that point's own structure, and angles are in degrees.", "free_energies": "A free energy adds to each method's energy the zero-point and thermal terms of a rigid rotor and harmonic oscillator, with Grimme's free-rotor entropy for soft modes, at 1 mol/L. Each state is the lowest arrangement that was found for it, with no symmetry number or entropy of conformers, so values are for one bond. Changes of conformer and of hydrogen bonds, the moves of protons away from an intermediate's centre or within the reactants' and products' complexes, and a metal's uptake of water are all taken to be fast.", "barriers_and_rates": "The barrier is the largest rise in free energy along the path, from the separate reactants, their complex, or any intermediate that is reached before that rise's top. B3LYP-D4, with estimated thermal terms, judges which minima off the path are so reached. But where such a minimum seemed deep enough to raise the barrier, and its way in lay within about 30 kJ/mol of that top, ωB97M-V at 25 °C settles it for all methods. Every method's barrier is along the path that is lowest by ωB97M-V, which needn't be its own lowest. Rates are Eyring's, with no tunnelling or recrossing. The continuum is that of pure water at 25 °C at every temperature, which is a rough stand-in for a hot or concentrated bath, and its own entropy is counted in the energy. Bringing molecules together costs a gas's entropy here, so a barrier from the separate reactants probably grows too fast with temperature, by roughly 15 kJ/mol in 100 K, and these rates give no reliable activation energy."}, "known_errors": "These calculations missed their check against measurements, in every method. On 31 measured rates of molecules in water, ωB97M-V's barriers are 13 kJ/mol (17%) off on average, which is over a hundredfold in rate. It orders 49 of 53 clearly different pairs of molecules' rates rightly, but its differences are about as far off as the measured ones are large. Against 19 etch rates of Si, Ge and their compounds, each taken as one site's barrier, it's 27 kJ/mol (30%) off, and orders only 16 of 21 clear pairs rightly, so it doesn't predict selectivities. Its 22 activation energies are 30 kJ/mol (51%) too low on average. No molecule tested an oxidation, fluoride's attack on Si, or any bond of Si or Ge but Si–O, and nothing tested HfO₂, ZrO₂, a low-k film or any III–V compound but AlN. For Si–N bonds, ωB97M-V's barriers are 38 kJ/mol (40%) too low on average against six etch rates of silicon nitride, and they wrongly make it faster than silica in dilute HF. In our own tests, three new searches in place of the one, with an earlier and less thorough way of following them up, moved 102 barriers by 4 kJ/mol (6%) on average, 13 of them by over 10, and by at most 26. Converging and vibrating the structures again in a triple-zeta basis on every atom moved 21 smaller cases' barriers by 1.2 kJ/mol (1.4%) on average, and by at most 4. The forces leave out the grid's response. Adding it, on a finer grid, moved 34 structures' free energies by 0.3 kJ/mol on average (0.4% of a typical barrier), and by at most 3.", "separate_reactants": {"about": "The zero of every level is the cluster alone at 1 mol/L, and the etchant together with its waters at 1 mol/L, each in the continuum. That leaves out the coming together of H₃PO₄ and H₃O⁺ from a dilute bath, whose free energy is +10 kJ/mol by ωB97M-V at 1 mol/L, from three waters round each. The etchant's waters are arranged as in a further search, for forms with fewer hydrogen bonds, whose softer vibrations lower the free energy. ", "cluster": {"centre": "Si6", "centre's_charge": 1.92, "centre's_neighbours": [{"atoms": "Si6–N9", "group": "NH(Si), which leaves", "length_ang": 1.685, "bond_order": 0.82, "charge": -1.21, "hydrogen_bonds_accepted": 0}, {"atoms": "Si6–O5", "group": "O(P)", "length_ang": 1.676, "bond_order": 0.62, "charge": -0.97, "hydrogen_bonds_accepted": 0, "angle_from_the_leaving_atom": 114}, {"atoms": "Si6–O7", "group": "OH", "length_ang": 1.639, "bond_order": 0.74, "charge": -0.89, "hydrogen_bonds_accepted": 1, "angle_from_the_leaving_atom": 113}, {"atoms": "Si6–O8", "group": "OH", "length_ang": 1.624, "bond_order": 0.79, "charge": -0.9, "hydrogen_bonds_accepted": 0, "angle_from_the_leaving_atom": 107}], "highest_filled_eV": -10.214, "lowest_empty_eV": 0.597}, "etchant_with_its_waters": {"molecules": "H₄PO₄⁺ + 4 H₂O", "highest_filled_eV": -12.009, "imaginary_modes_counted_as_real_per_cm": ["22i"]}}, "mechanism": "associative: the centre takes a new group, and the bond breaks afterwards", "lowest_path_found": [{"point": "the reactants' complex", "molecules": "Si₂H₉PNO₆⁺ + H₃PO₄ + 4 H₂O", "free_energy_at_25_C_kJ_per_mol": {"ωB97M-V": 4.9, "PBE0-D3(BJ)": -9.2, "r²SCAN-D4": -7.3, "LC-ωPBE-D3(BJ)": 3.0, "ωB97M-V in C-PCM": 12.8}, "energy_without_thermal_terms_by_ωB97M-V_kJ_per_mol": -93.3, "centre": "Si6", "centre's_charge": 1.93, "centre's_neighbours": [{"atoms": "Si6–N9", "group": "NH₂(Si), which leaves", "length_ang": 1.81, "bond_order": 0.59, "charge": -0.96, "hydrogen_bonds_accepted": 0}, {"atoms": "Si6–O5", "group": "O(P)", "length_ang": 1.635, "bond_order": 0.68, "charge": -0.97, "hydrogen_bonds_accepted": 0, "angle_from_the_leaving_atom": 105}, {"atoms": "Si6–O7", "group": "OH", "length_ang": 1.602, "bond_order": 0.83, "charge": -0.92, "hydrogen_bonds_accepted": 0, "angle_from_the_leaving_atom": 105}, {"atoms": "Si6–O8", "group": "OH", "length_ang": 1.602, "bond_order": 0.85, "charge": -0.91, "hydrogen_bonds_accepted": 0, "angle_from_the_leaving_atom": 105}]}, {"point": "saddle 1", "what": "Between the two ends of its descents, Si6–O15 forms and H30 moves from O14 to O19.", "unstable_mode_per_cm": "63i", "that_mode_mostly_changes": ["Si6–O15"], "free_energy_at_25_C_kJ_per_mol": {"ωB97M-V": 19.3, "PBE0-D3(BJ)": 8.0, "r²SCAN-D4": 7.1, "LC-ωPBE-D3(BJ)": 18.0, "ωB97M-V in C-PCM": 27.1}, "energy_without_thermal_terms_by_ωB97M-V_kJ_per_mol": -84.0, "centre": "Si6", "centre's_charge": 1.9, "centre's_neighbours": [{"atoms": "Si6–N9", "group": "NH₂(Si), which leaves", "length_ang": 1.852, "bond_order": 0.53, "charge": -0.94, "hydrogen_bonds_accepted": 0}, {"atoms": "Si6–O5", "group": "O(P)", "length_ang": 1.633, "bond_order": 0.68, "charge": -0.98, "hydrogen_bonds_accepted": 0, "angle_from_the_leaving_atom": 100}, {"atoms": "Si6–O7", "group": "OH", "length_ang": 1.62, "bond_order": 0.79, "charge": -0.89, "hydrogen_bonds_accepted": 0, "angle_from_the_leaving_atom": 96}, {"atoms": "Si6–O8", "group": "OH", "length_ang": 1.602, "bond_order": 0.84, "charge": -0.91, "hydrogen_bonds_accepted": 0, "angle_from_the_leaving_atom": 99}, {"atoms": "Si6–O15", "group": "O(P)", "length_ang": 2.509, "bond_order": 0.14, "charge": -1.02, "hydrogen_bonds_accepted": 0, "angle_from_the_leaving_atom": 173}], "other_changing_bonds": [{"atoms": "O14–H30", "length_ang": 1.044, "bond_order": 0.61}, {"atoms": "O19–H30", "length_ang": 1.476, "bond_order": 0.22}]}, {"point": "intermediate 1", "what": "an adduct", "molecules": "Si₂H₁₁P₂NO₁₀ + H₃O⁺ + 3 H₂O", "free_energy_at_25_C_kJ_per_mol": {"ωB97M-V": -11.9, "PBE0-D3(BJ)": -20.2, "r²SCAN-D4": -20.7, "LC-ωPBE-D3(BJ)": -14.6, "ωB97M-V in C-PCM": 3.5}, "energy_without_thermal_terms_by_ωB97M-V_kJ_per_mol": -126.7, "centre": "Si6", "centre's_charge": 1.87, "centre's_neighbours": [{"atoms": "Si6–N9", "group": "NH₂(Si), which leaves", "length_ang": 1.973, "bond_order": 0.43, "charge": -0.93, "hydrogen_bonds_accepted": 0}, {"atoms": "Si6–O5", "group": "O(P)", "length_ang": 1.685, "bond_order": 0.6, "charge": -0.97, "hydrogen_bonds_accepted": 0, "angle_from_the_leaving_atom": 88}, {"atoms": "Si6–O7", "group": "OH", "length_ang": 1.649, "bond_order": 0.75, "charge": -0.89, "hydrogen_bonds_accepted": 0, "angle_from_the_leaving_atom": 85}, {"atoms": "Si6–O8", "group": "OH", "length_ang": 1.662, "bond_order": 0.72, "charge": -0.88, "hydrogen_bonds_accepted": 1, "angle_from_the_leaving_atom": 87}, {"atoms": "Si6–O15", "group": "O(P)", "length_ang": 1.765, "bond_order": 0.53, "charge": -0.97, "hydrogen_bonds_accepted": 0, "angle_from_the_leaving_atom": 177}]}, {"point": "saddle 2", "what": "Between the two ends of its descents, Si6–N9 breaks.", "unstable_mode_per_cm": "100i", "that_mode_mostly_changes": ["Si6–N9"], "free_energy_at_25_C_kJ_per_mol": {"ωB97M-V": 16.7, "PBE0-D3(BJ)": 7.7, "r²SCAN-D4": 4.7, "LC-ωPBE-D3(BJ)": 16.5, "ωB97M-V in C-PCM": 41.9}, "energy_without_thermal_terms_by_ωB97M-V_kJ_per_mol": -90.9, "centre": "Si6", "centre's_charge": 1.92, "centre's_neighbours": [{"atoms": "Si6–N9", "group": "NH₂(Si), which leaves", "length_ang": 2.641, "bond_order": 0.14, "charge": -0.99, "hydrogen_bonds_accepted": 0}, {"atoms": "Si6–O5", "group": "O(P)", "length_ang": 1.644, "bond_order": 0.67, "charge": -0.98, "hydrogen_bonds_accepted": 0, "angle_from_the_leaving_atom": 77}, {"atoms": "Si6–O7", "group": "OH", "length_ang": 1.621, "bond_order": 0.8, "charge": -0.88, "hydrogen_bonds_accepted": 0, "angle_from_the_leaving_atom": 81}, {"atoms": "Si6–O8", "group": "OH", "length_ang": 1.634, "bond_order": 0.75, "charge": -0.88, "hydrogen_bonds_accepted": 1, "angle_from_the_leaving_atom": 78}, {"atoms": "Si6–O15", "group": "O(P)", "length_ang": 1.68, "bond_order": 0.62, "charge": -0.97, "hydrogen_bonds_accepted": 0, "angle_from_the_leaving_atom": 180}]}, {"point": "the products' complex", "molecules": "SiH₅P₂O₁₀⁻ + SiH₆N⁺ + H₃O⁺ + 3 H₂O", "free_energy_at_25_C_kJ_per_mol": {"ωB97M-V": -64.1, "PBE0-D3(BJ)": -78.8, "r²SCAN-D4": -78.5, "LC-ωPBE-D3(BJ)": -67.7, "ωB97M-V in C-PCM": -56.0}, "energy_without_thermal_terms_by_ωB97M-V_kJ_per_mol": -166.6, "centre": "Si6", "centre's_charge": 1.96, "centre's_neighbours": [{"atoms": "Si6–N9", "group": "NH₃(Si), which leaves", "length_ang": 4.321, "bond_order": 0, "charge": -0.78, "hydrogen_bonds_accepted": 0}, {"atoms": "Si6–O5", "group": "O(P)", "length_ang": 1.647, "bond_order": 0.67, "charge": -0.98, "hydrogen_bonds_accepted": 0}, {"atoms": "Si6–O7", "group": "OH", "length_ang": 1.612, "bond_order": 0.81, "charge": -0.92, "hydrogen_bonds_accepted": 0}, {"atoms": "Si6–O8", "group": "OH", "length_ang": 1.608, "bond_order": 0.82, "charge": -0.92, "hydrogen_bonds_accepted": 0}, {"atoms": "Si6–O15", "group": "O(P)", "length_ang": 1.65, "bond_order": 0.65, "charge": -0.98, "hydrogen_bonds_accepted": 0}]}], "barrier": {"at_25_C_kJ_per_mol": {"ωB97M-V": 28.6, "PBE0-D3(BJ)": 27.9, "r²SCAN-D4": 25.5, "LC-ωPBE-D3(BJ)": 31.2, "ωB97M-V in C-PCM": 41.9}, "range_over_the_methods_kJ_per_mol": 16.4, "that_range_as_percent_of_ωB97M-V's_barrier": 57, "by_ωB97M-V_it_runs": "from intermediate 1 to saddle 2", "its_parts_by_ωB97M-V_kJ_per_mol": {"energy_in_a_vacuum": 136.0, "the_continuum": -100.1, "zero_point_energy": -6.9, "thermal_enthalpy": 0.0, "minus_T_times_entropy": -0.3}, "the_same_rise_by_the_structures'_B3LYP-D4_kJ_per_mol": 21.1}, "rates": [{"celsius": 25, "barrier_by_ωB97M-V_kJ_per_mol": 28.6, "log10_of_the_rate_per_second_with_1_mol_per_L_of_etchant_with_its_parts_together": {"ωB97M-V": 7.8, "PBE0-D3(BJ)": 7.9, "r²SCAN-D4": 8.3, "LC-ωPBE-D3(BJ)": 7.3, "ωB97M-V in C-PCM": 5.5}}, {"celsius": 80, "barrier_by_ωB97M-V_kJ_per_mol": 34.4, "log10_of_the_rate_per_second_with_1_mol_per_L_of_etchant_with_its_parts_together": {"ωB97M-V": 7.8, "PBE0-D3(BJ)": 8.7, "r²SCAN-D4": 9.1, "LC-ωPBE-D3(BJ)": 8.0, "ωB97M-V in C-PCM": 4.4}}, {"celsius": 160, "barrier_by_ωB97M-V_kJ_per_mol": 56.5, "log10_of_the_rate_per_second_with_1_mol_per_L_of_etchant_with_its_parts_together": {"ωB97M-V": 6.1, "PBE0-D3(BJ)": 7.5, "r²SCAN-D4": 7.6, "LC-ωPBE-D3(BJ)": 6.3, "ωB97M-V in C-PCM": 3.4}}], "another_path": {"mechanism": "associative: the centre takes a new group, and the bond breaks afterwards", "points": ["the reactants' complex", "saddle 1", "intermediate 1", {"point": "saddle 3", "what": "Between the two ends of its descents, H28 moves from O11 to O7.", "unstable_mode_per_cm": "470i", "that_mode_mostly_changes": ["O7–H28", "O11–H28"], "free_energy_at_25_C_kJ_per_mol": {"ωB97M-V": 9.6, "PBE0-D3(BJ)": -3.9, "r²SCAN-D4": -4.3, "LC-ωPBE-D3(BJ)": 2.5, "ωB97M-V in C-PCM": 21.0}, "energy_without_thermal_terms_by_ωB97M-V_kJ_per_mol": -94.2, "centre": "Si6", "centre's_charge": 1.88, "centre's_neighbours": [{"atoms": "Si6–N9", "group": "NH₂(Si), which leaves", "length_ang": 1.961, "bond_order": 0.45, "charge": -0.93, "hydrogen_bonds_accepted": 0}, {"atoms": "Si6–O5", "group": "O(P)", "length_ang": 1.673, "bond_order": 0.62, "charge": -0.97, "hydrogen_bonds_accepted": 0, "angle_from_the_leaving_atom": 87}, {"atoms": "Si6–O7", "group": "OH", "length_ang": 1.745, "bond_order": 0.58, "charge": -0.82, "hydrogen_bonds_accepted": 1, "angle_from_the_leaving_atom": 176}, {"atoms": "Si6–O8", "group": "OH", "length_ang": 1.652, "bond_order": 0.76, "charge": -0.9, "hydrogen_bonds_accepted": 0, "angle_from_the_leaving_atom": 86}, {"atoms": "Si6–O15", "group": "O(P)", "length_ang": 1.693, "bond_order": 0.61, "charge": -0.97, "hydrogen_bonds_accepted": 0, "angle_from_the_leaving_atom": 85}], "other_changing_bonds": [{"atoms": "O7–H28", "length_ang": 1.295, "bond_order": 0.33}, {"atoms": "O11–H28", "length_ang": 1.134, "bond_order": 0.49}]}, {"point": "intermediate 2", "what": "an adduct", "molecules": "Si₂H₁₂P₂NO₁₀⁺ + 4 H₂O", "free_energy_at_25_C_kJ_per_mol": {"ωB97M-V": 7.3, "PBE0-D3(BJ)": -1.5, "r²SCAN-D4": 0.1, "LC-ωPBE-D3(BJ)": -0.5, "ωB97M-V in C-PCM": 25.2}, "energy_without_thermal_terms_by_ωB97M-V_kJ_per_mol": -98.8, "centre": "Si6", "centre's_charge": 1.88, "centre's_neighbours": [{"atoms": "Si6–N9", "group": "NH₂(Si), which leaves", "length_ang": 1.968, "bond_order": 0.46, "charge": -0.93, "hydrogen_bonds_accepted": 0}, {"atoms": "Si6–O5", "group": "O(P)", "length_ang": 1.66, "bond_order": 0.65, "charge": -0.97, "hydrogen_bonds_accepted": 0, "angle_from_the_leaving_atom": 88}, {"atoms": "Si6–O7", "group": "OH₂", "length_ang": 1.813, "bond_order": 0.48, "charge": -0.7, "hydrogen_bonds_accepted": 0, "angle_from_the_leaving_atom": 178}, {"atoms": "Si6–O8", "group": "OH", "length_ang": 1.637, "bond_order": 0.79, "charge": -0.88, "hydrogen_bonds_accepted": 0, "angle_from_the_leaving_atom": 92}, {"atoms": "Si6–O15", "group": "O(P)", "length_ang": 1.67, "bond_order": 0.63, "charge": -0.97, "hydrogen_bonds_accepted": 0, "angle_from_the_leaving_atom": 88}]}, {"point": "saddle 4", "what": "Between the two ends of its descents, Si6–N9 breaks and H22 moves from O7 to O16.", "unstable_mode_per_cm": "142i", "that_mode_mostly_changes": ["Si6–N9"], "free_energy_at_25_C_kJ_per_mol": {"ωB97M-V": 19.4, "PBE0-D3(BJ)": 10.8, "r²SCAN-D4": 9.4, "LC-ωPBE-D3(BJ)": 17.3, "ωB97M-V in C-PCM": 39.2}, "energy_without_thermal_terms_by_ωB97M-V_kJ_per_mol": -77.3, "centre": "Si6", "centre's_charge": 1.92, "centre's_neighbours": [{"atoms": "Si6–N9", "group": "NH₂(Si), which leaves", "length_ang": 2.484, "bond_order": 0.19, "charge": -0.98, "hydrogen_bonds_accepted": 0}, {"atoms": "Si6–O5", "group": "O(P)", "length_ang": 1.651, "bond_order": 0.65, "charge": -0.97, "hydrogen_bonds_accepted": 0, "angle_from_the_leaving_atom": 77}, {"atoms": "Si6–O7", "group": "OH", "length_ang": 1.68, "bond_order": 0.66, "charge": -0.85, "hydrogen_bonds_accepted": 1, "angle_from_the_leaving_atom": 178}, {"atoms": "Si6–O8", "group": "OH", "length_ang": 1.62, "bond_order": 0.81, "charge": -0.87, "hydrogen_bonds_accepted": 0, "angle_from_the_leaving_atom": 83}, {"atoms": "Si6–O15", "group": "O(P)", "length_ang": 1.651, "bond_order": 0.66, "charge": -0.96, "hydrogen_bonds_accepted": 0, "angle_from_the_leaving_atom": 80}], "other_changing_bonds": [{"atoms": "O7–H22", "length_ang": 1.466, "bond_order": 0.22}, {"atoms": "O16–H22", "length_ang": 1.053, "bond_order": 0.6}]}, "the products' complex"], "barrier_at_25_C_kJ_per_mol": {"ωB97M-V": 31.3, "PBE0-D3(BJ)": 31.0, "r²SCAN-D4": 30.2, "LC-ωPBE-D3(BJ)": 31.9, "ωB97M-V in C-PCM": 39.2}}, "net_reaction": {"about": "That bond's reaction with the neutral reagent, between separate molecules in the continuum with no explicit water, each at 1 mol/L but for water, which is pure. Against eight measured equilibria, ωB97M-V's net reactions are 28 kJ/mol (109%) too favourable for the four in which HF replaces a borate's OH, and 6 (47%) off on average for the rest.", "smiles": "O=P(O)(O)O + O=P(O)(O)O[Si](O)(O)N[SiH3] >> N[SiH3] + O=P(O)(O)O[Si](O)(O)OP(=O)(O)O", "free_energy_at_25_C_kJ_per_mol": {"ωB97M-V": -43.0, "PBE0-D3(BJ)": -44.7, "r²SCAN-D4": -48.9, "LC-ωPBE-D3(BJ)": -42.9, "CCSD(T)": -42.6, "ωB97M-V in C-PCM": -52.1}, "energy_without_thermal_terms_by_ωB97M-V_kJ_per_mol": -47.9}, "starts_in_the_search": 10709, "series": ["Si(OH)₂R–NHSiH₃, in which what changes is the group R on the centre", "Si(OPO(OH)₂)(OH)₂–NHSiH₃ with each etchant"], "structures_ang": {"the separate cluster": ["O -1.229 -2.379 0.938", "P -1.022 -1.959 -0.573", "O -1.813 -2.811 -1.470", "O 0.541 -1.938 -0.850", "O -1.355 -0.430 -0.660", "Si -0.827 0.918 0.184", "O -0.561 0.235 1.651", "O -2.023 2.013 0.113", "N 0.556 1.636 -0.457", "Si 2.231 1.179 -0.323", "H -0.925 -1.688 1.571", "H 0.982 -2.806 -0.837", "H -0.129 0.725 2.366", "H -2.939 1.748 0.288", "H 0.372 2.398 -1.115", "H 2.731 0.523 -1.558", "H 3.053 2.390 -0.082", "H 2.358 0.244 0.815"], "the reactants' complex": ["O -1.246 -2.085 -0.506", "P -1.434 -0.642 -0.837", "O -2.410 0.142 0.065", "O -1.938 -0.467 -2.302", "O -0.027 0.078 -0.769", "Si 0.816 1.436 -0.422", "O 2.376 1.073 -0.403", "O 0.210 2.258 0.812", "N 0.596 2.514 -1.858", "Si 1.676 2.196 -3.328", "O 1.153 -2.966 -0.020", "P 1.987 -2.270 1.105", "O 2.825 -3.444 1.759", "O 0.977 -1.707 2.165", "O 2.948 -1.229 0.669", "O 0.243 0.849 3.043", "O -2.296 -0.091 2.539", "O -2.001 2.077 -2.942", "O -1.397 -2.685 2.181", "H -1.458 0.334 2.841", "H -2.023 0.492 -2.611", "H 2.655 0.190 -0.007", "H 0.223 1.823 1.715", "H 0.700 3.500 -1.570", "H 1.048 2.952 -4.426", "H 3.012 2.699 -2.972", "H 1.625 0.739 -3.532", "H 0.233 -2.597 -0.239", "H 2.307 -4.216 2.050", "H 0.064 -2.166 2.238", "H -0.401 2.446 -2.189", "H 0.636 1.185 3.863", "H 0.693 0.000 2.841", "H -2.125 -1.054 2.638", "H -2.343 0.054 1.128", "H -2.063 2.292 -3.887", "H -2.736 2.551 -2.518", "H -1.570 -3.591 2.481", "H -1.538 -2.669 1.206"], "saddle 1": ["O -1.245 -1.486 -0.910", "P -1.192 -0.096 -1.494", "O -2.048 0.965 -0.873", "O -1.557 -0.116 -3.043", "O 0.339 0.349 -1.468", "Si 1.277 1.553 -0.887", "O 2.830 1.429 -1.327", "O 0.830 2.251 0.484", "N 0.838 2.910 -2.068", "Si 1.375 2.733 -3.824", "O 0.913 -2.465 0.048", "P 1.723 -1.598 1.062", "O 3.007 -2.472 1.375", "O 0.881 -1.474 2.380", "O 2.166 -0.262 0.599", "O -0.191 1.023 2.631", "O -2.540 0.679 1.592", "O -2.750 -1.890 1.291", "O -0.957 -3.102 2.928", "H -1.657 0.834 2.073", "H -1.121 -0.817 -3.559", "H 3.327 0.733 -0.863", "H 0.543 1.761 1.299", "H 1.209 3.800 -1.700", "H 0.469 3.599 -4.602", "H 2.772 3.196 -3.861", "H 1.223 1.309 -4.160", "H 0.043 -2.068 -0.324", "H 2.836 -3.363 1.730", "H 0.163 -2.202 2.593", "H -0.185 3.041 -2.034", "H -0.091 1.451 3.496", "H 0.223 0.130 2.701", "H -2.712 -0.323 1.609", "H -2.357 0.872 0.589", "H -3.631 -2.255 1.112", "H -2.279 -1.846 0.417", "H -0.781 -4.011 2.638", "H -1.692 -2.773 2.350"], "intermediate 1": ["O -1.439 -1.642 0.008", "P -1.459 -0.621 -1.192", "O -2.576 0.349 -1.029", "O -1.555 -1.415 -2.529", "O -0.043 0.040 -1.220", "Si 0.904 1.089 -0.303", "O 2.270 1.699 -0.998", "O 0.210 1.597 1.119", "N -0.020 2.600 -1.175", "Si 0.346 2.887 -2.929", "O 0.935 -2.607 0.135", "P 1.939 -1.714 0.795", "O 3.365 -2.212 0.334", "O 1.946 -1.827 2.358", "O 1.802 -0.222 0.466", "O 0.469 -3.021 -2.590", "O -2.440 1.527 1.279", "O -2.234 -0.697 2.538", "O 0.319 -0.050 3.312", "H -1.453 1.740 1.259", "H -0.792 -2.094 -2.642", "H 3.082 1.195 -0.841", "H 0.395 1.058 1.927", "H 0.213 3.449 -0.643", "H 1.507 3.793 -2.992", "H 0.609 1.587 -3.569", "H -0.853 3.525 -3.514", "H -0.544 -2.120 0.112", "H 4.122 -1.720 0.699", "H 1.323 -1.167 2.816", "H -1.033 2.488 -1.045", "H 0.248 -3.954 -2.736", "H 0.762 -2.964 -1.651", "H -2.489 0.704 1.889", "H -2.627 1.146 0.349", "H -2.068 -1.231 1.730", "H -2.950 -1.133 3.025", "H -0.622 -0.335 3.226", "H 0.432 0.275 4.219"], "saddle 2": ["O -0.176 -2.748 -1.790", "P 0.288 -2.201 -0.387", "O -0.928 -1.942 0.496", "O 1.333 -3.106 0.184", "O 0.960 -0.796 -0.726", "Si 1.106 0.684 -0.027", "O 2.384 1.553 -0.520", "O -0.334 1.398 0.265", "N 0.291 1.273 -2.469", "Si -0.599 2.769 -2.662", "O 1.670 -1.216 3.513", "P 2.474 -0.670 2.386", "O 3.104 -1.735 1.436", "O 3.695 0.139 2.963", "O 1.618 0.309 1.528", "O -1.269 1.341 2.796", "O -2.428 -0.152 -0.435", "O -2.238 -1.266 -2.793", "O -0.838 -1.245 2.973", "H -1.912 -0.943 0.012", "H 2.440 -2.348 0.946", "H 2.383 1.927 -1.411", "H -0.616 1.465 1.216", "H 1.100 1.172 -3.088", "H 0.162 3.859 -2.005", "H -0.803 3.143 -4.087", "H -1.920 2.598 -2.020", "H -1.075 -0.263 2.952", "H -0.275 0.433 -2.597", "H 4.295 0.534 2.305", "H -2.189 1.645 2.872", "H -3.018 -1.802 -3.014", "H -2.436 -0.413 -1.413", "H -0.775 1.833 3.473", "H -1.791 0.609 -0.321", "H -0.921 -2.236 -2.211", "H -2.041 -0.753 -3.595", "H 0.148 -1.280 3.252", "H -0.872 -1.568 2.002"], "the products' complex": ["O -0.868 1.831 2.207", "P -1.934 0.921 1.647", "O -1.709 -0.557 1.827", "O -3.356 1.250 2.264", "O -2.104 1.259 0.100", "Si -1.335 0.901 -1.312", "O -2.057 -0.342 -2.039", "O -1.317 2.193 -2.270", "N 0.873 -2.751 -0.637", "Si 1.185 -2.901 -2.436", "O 2.502 1.403 -1.273", "P 1.535 0.865 -0.178", "O 1.214 2.078 0.745", "O 2.100 -0.335 0.503", "O 0.198 0.454 -0.897", "O 0.709 0.775 4.205", "O 1.209 3.126 -2.785", "O -1.871 -2.318 -0.217", "O 0.682 -1.167 2.565", "H 1.361 -1.933 -0.216", "H -3.597 2.194 2.267", "H -2.118 -1.168 -1.491", "H 1.345 4.052 -2.521", "H -0.153 -2.634 -0.431", "H 0.740 -1.627 -3.024", "H 2.636 -3.123 -2.576", "H 0.382 -4.054 -2.879", "H 2.094 2.101 -1.881", "H -2.490 -3.056 -0.115", "H 1.548 1.260 4.261", "H 0.131 1.310 3.609", "H 1.443 3.091 -3.728", "H -0.277 -1.007 2.239", "H 0.804 -0.443 3.295", "H 1.283 -0.890 1.802", "H -1.932 -1.777 0.609", "H 0.406 1.995 1.376", "H -0.446 2.602 -2.503", "H 1.186 -3.579 -0.112"], "saddle 3": ["O -2.272 -0.515 -1.333", "P -1.876 0.556 -0.377", "O -2.729 1.843 -0.550", "O -2.062 0.136 1.129", "O -0.399 1.014 -0.579", "Si 1.241 0.867 -0.284", "O 1.089 0.498 1.415", "O 2.128 2.240 -0.050", "N 1.526 1.179 -2.199", "Si 1.184 -0.182 -3.351", "O 1.296 -1.889 1.509", "P 1.831 -2.104 0.073", "O 1.064 -3.054 -0.779", "O 3.332 -2.559 0.260", "O 1.888 -0.670 -0.578", "O -0.730 2.041 2.690", "O -1.486 -2.891 -0.779", "O -1.435 -2.332 1.771", "O -1.760 3.792 0.802", "H -2.390 2.662 -0.023", "H -1.827 -0.810 1.392", "H 0.492 1.058 1.973", "H 2.308 2.459 0.877", "H 2.503 1.474 -2.320", "H 0.883 0.442 -4.658", "H 0.026 -0.937 -2.852", "H 2.407 -1.000 -3.429", "H 1.147 -0.774 1.651", "H -1.612 -2.853 0.220", "H 3.750 -2.950 -0.528", "H 0.980 2.010 -2.458", "H -0.732 2.176 3.650", "H -1.427 1.382 2.502", "H -1.784 -1.960 -1.094", "H -0.466 -2.953 -0.881", "H -0.460 -2.345 1.896", "H -1.837 -2.761 2.542", "H -2.428 4.388 1.176", "H -1.363 3.321 1.574"], "intermediate 2": ["O -3.632 0.338 0.139", "P -2.500 0.961 0.862", "O -2.868 2.382 1.404", "O -1.996 0.169 2.115", "O -1.268 1.145 -0.097", "Si 0.368 0.980 -0.317", "O 0.775 1.447 1.386", "O 1.262 2.264 -0.801", "N -0.002 0.442 -2.173", "Si 1.337 -0.308 -3.159", "O -0.387 -1.830 1.691", "P 0.408 -1.962 0.432", "O -0.387 -2.566 -0.758", "O 1.656 -2.851 0.643", "O 0.962 -0.556 -0.038", "O 1.124 -0.176 3.323", "O -2.733 -1.800 -1.351", "O 3.422 -3.086 -1.183", "O -0.628 3.534 2.281", "H -2.090 2.891 1.783", "H -1.439 -0.658 1.948", "H 0.905 0.786 2.167", "H 1.275 2.548 -1.726", "H -0.394 1.251 -2.674", "H 1.047 -0.004 -4.575", "H 1.315 -1.754 -2.893", "H 2.595 0.324 -2.719", "H 0.348 2.278 1.745", "H -2.787 -1.547 -2.286", "H 2.346 -2.927 -0.118", "H -0.790 -0.220 -2.137", "H 0.579 -0.928 3.005", "H 0.686 0.141 4.129", "H -1.342 -2.217 -0.967", "H -3.090 -1.029 -0.844", "H 3.017 -3.278 -2.045", "H 3.905 -2.254 -1.315", "H -0.422 4.396 1.883", "H -0.577 3.673 3.242"], "saddle 4": ["O -3.500 0.401 -0.061", "P -2.445 1.009 0.782", "O -2.883 2.395 1.350", "O -2.040 0.168 2.044", "O -1.135 1.248 -0.055", "Si 0.513 1.151 -0.011", "O 0.830 1.556 1.589", "O 1.376 2.310 -0.745", "N -0.012 0.492 -2.348", "Si 1.252 -0.146 -3.394", "O -0.199 -1.718 1.732", "P 0.579 -1.830 0.450", "O -0.214 -2.445 -0.724", "O 1.850 -2.684 0.654", "O 1.080 -0.399 0.005", "O 0.944 -0.148 3.429", "O -2.581 -1.845 -1.321", "O 3.349 -3.401 -1.273", "O -0.799 3.597 2.450", "H -2.150 2.911 1.813", "H -1.450 -0.629 1.903", "H 0.931 0.629 2.720", "H 1.343 2.419 -1.705", "H -0.488 1.307 -2.747", "H 0.748 -0.525 -4.739", "H 1.839 -1.334 -2.744", "H 2.269 0.922 -3.539", "H 0.367 2.361 1.928", "H -2.651 -1.704 -2.278", "H 2.424 -2.954 -0.160", "H -0.750 -0.191 -2.157", "H 0.497 -0.911 2.922", "H 0.362 0.102 4.171", "H -1.195 -2.146 -0.936", "H -2.949 -1.026 -0.902", "H 3.118 -4.292 -1.585", "H 3.240 -2.828 -2.050", "H -0.624 4.492 2.116", "H -0.843 3.685 3.416"]}, "run_times": ["search by a learned potential (OrbMol-v2) plus a model of solvation (39 atoms): 1,398 s on 32 vCPUs (AMD EPYC).", "convergence of saddles, with the descents to their ends, by B3LYP-D4 in C-PCM water, in PySCF, 4 runs (39 atoms): 1,861 to 2,173 s each on 16 vCPUs (AMD EPYC).", "relaxation of the lowest candidates by B3LYP-D4 in C-PCM water, in PySCF, 6 runs (39 atoms): 133 to 1,340 s each on 16 vCPUs (AMD EPYC).", "vibrations by B3LYP-D4 in C-PCM water, in PySCF, 18 runs (39 atoms): 1,038 to 2,527 s each on 32 vCPUs (AMD EPYC, Intel Xeon).", "def2-TZVPD single points in PySCF, in four functionals in SMD water, and in ωB97M-V also in C-PCM and a vacuum, 9 runs (39 atoms): 832 to 1,303 s each on 16 vCPUs (AMD EPYC, Intel Xeon).", "search by a learned potential (OrbMol-v2) plus a model of solvation, 4 runs (18 to 21 atoms): 263 to 1,065 s each on 16 vCPUs (AMD EPYC, Intel Xeon).", "relaxation of the lowest candidates by B3LYP-D4 in C-PCM water, in PySCF, 4 runs (18 to 21 atoms): 169 to 377 s each on 8 vCPUs (AMD EPYC).", "vibrations by B3LYP-D4 in C-PCM water, in PySCF, 4 runs (18 to 21 atoms): 286 to 462 s each on 16 vCPUs (AMD EPYC, Intel Xeon).", "def2-TZVPD single points in PySCF, in four functionals in SMD water, and in ωB97M-V also in C-PCM and a vacuum, 6 runs (7 to 21 atoms): 45 to 912 s each on 4 vCPUs (AMD EPYC, Intel Xeon).", "search by a learned potential (OrbMol-v2) plus a model of solvation, 2 runs (7 to 8 atoms): 22 to 161 s each on 4 vCPUs (AMD EPYC).", "relaxation of the lowest candidates by B3LYP-D4 in C-PCM water, in PySCF, 2 runs (7 to 8 atoms): 19 to 66 s each on 4 vCPUs (AMD EPYC).", "vibrations by B3LYP-D4 in C-PCM water, in PySCF, 2 runs (7 to 8 atoms): 32 to 79 s each on 4 vCPUs (AMD EPYC)."]}